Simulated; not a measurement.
{"formula": "NdMn2O5", "space_group": "Pbam", "property": "lattice thermal conductivity", "of": {"temperature_K": 300}, "method": {"name": "the phonons' Boltzmann equation with three-phonon, four-phonon and isotope scattering but none by spins, and wave-like tunnelling between branches, on forces from r²SCAN+U", "program": "Our DFT code, phono3py 4.13 and FourPhonon 1.3, with our own scripts for the force constants", "known_error": "In our test of r²SCAN near 300 K on 44 crystals that are bonded in three dimensions, it lay typically 13% above single crystals' measured values and 50% above polycrystals', and one in ten was off by a factor of 2. None of those was a metal or a magnet, or held hydrogen."}, "notes": ["The conductivity is a mean over directions, for the perfect lattice as it is at 0 K, whether or not that survives to this temperature.", "The force constants were fitted to the forces in 22 randomly displaced supercells, with Born charges found by perturbation theory in our DFT code with PBEsol+U, on the crystal as relaxed in that, with a U of 3.9 eV on Mn.", "The strongest bonds set the cubic forces' share, which says little of a loosely held atom.", "The carriers' medians are weighted by the heat that each mode carries, and that of the free path needn't be the product of the other two. These medians follow whichever modes still carry the heat, so more scattering can raise them.", "Branches are counted from the lowest at each wavevector.", "The phonons' mesh has 175 wavevectors, and a listed mode's share of the heat is that of all its equivalent wavevectors together. The modes nearest Γ also stand for the longer waves that the mesh misses, so their shares, and those of the lowest frequencies, depend on the mesh.", "Tunnelling between branches is in the conductivity, and is left out of the shares of the heat and of the medians.", "The crystal is taken as perfectly ordered, and any mixing of its elements on one kind of site, as in a solid solution, would usually lower the conductivity, and greatly if their masses differ widely.", "The 4f levels of Nd, which scatter phonons and hold heat in a real crystal, are left out.", "An element's sites are numbered in the order in which the structure lists them.", "The heat capacity and the diffusivity too are the vibrations' alone.", "Wavevectors q are in the reciprocal axes of the conventional cell.", "Our tests of these vibrations against measurement had no crystal with a partly filled 4f shell in the core.", "The remaining notes are on the crystal's structure and ground state.", "Nd is calculated as trivalent, with its 4f electrons held in the core, so their moment and levels are left out. Its PAW file is pslibrary's, regenerated with an added f projector that was set by agreement with VASP.", "In our tests on oxides, the gap in r²SCAN with a U missed measured ones by 0.5 eV on average, and was about as often too wide as too narrow.", "r²SCAN+U can choose the wrong magnetic order, or give one to a crystal that really has none."], "values": {"conductivity_W_per_m_K": 13, "conductivity_by_axis_W_per_m_K": {"a": 10, "b": 14, "c": 16}, "isotopically_pure_conductivity_W_per_m_K": 13, "conductivity_in_100_nm_grains_W_per_m_K": 6.4, "conductivity_by_axis_within_one_100_nm_grain_W_per_m_K": {"a": 4.7, "b": 6.5, "c": 8.1}, "frequency_below_which_heat_is_carried_in_100_nm_grains_cm-1": {"50%": 88, "90%": 256}, "percent_of_heat_by_the_lowest_three_branches_in_100_nm_grains": 57, "lattice_thermal_diffusivity_mm2_per_s": 5.0, "isochoric_heat_capacity_MJ_per_m3_K": 2.66, "heat_carriers": {"median_free_path_nm": 120, "median_speed_km_per_s": 3.4, "median_lifetime_ps": 25, "percent_of_heat_capacity_that_carries_half_the_heat": 0.51}, "frequency_below_which_heat_is_carried_cm-1": {"50%": 65, "90%": 165}, "percent_of_heat_by_frequency_cm-1": {"0 to 50": 30, "50 to 75": 28, "75 to 100": 21, "100 to 125": 6, "125 to 150": 3, "150 to 175": 3, "175 to 200": 2, "200 to 225": 1, "225 to 250": 1, "over 250": 5}, "percent_of_heat_by_branch": {"1": 29, "2": 23, "3": 25, "4": 2, "5": 2, "6": 0, "7 to 96": 18}, "modes_that_carry_the_most_heat": [{"branch": 3, "at": "q = (0, 0, 1/7)", "equivalent_wavevectors": 2, "frequency_cm-1": 61, "speed_km_per_s": 6.9, "lifetime_ps": 62, "percent_of_heat": 5.4}, {"branch": 3, "at": "q = (1/5, 0, 0)", "equivalent_wavevectors": 2, "frequency_cm-1": 51, "speed_km_per_s": 5.6, "lifetime_ps": 56, "percent_of_heat": 3.5}, {"branch": 3, "at": "q = (1/5, 1/5, 0)", "equivalent_wavevectors": 4, "frequency_cm-1": 77, "speed_km_per_s": 6.3, "lifetime_ps": 26, "percent_of_heat": 3.2}, {"branch": 3, "at": "q = (0, 1/5, 0)", "equivalent_wavevectors": 2, "frequency_cm-1": 59, "speed_km_per_s": 7.3, "lifetime_ps": 37, "percent_of_heat": 3.2}, {"branch": 1, "at": "q = (0, 1/5, 0)", "equivalent_wavevectors": 2, "frequency_cm-1": 27, "speed_km_per_s": 3.5, "lifetime_ps": 160, "percent_of_heat": 3.2}, {"branch": 1, "at": "q = (0, 0, 1/7)", "equivalent_wavevectors": 2, "frequency_cm-1": 29, "speed_km_per_s": 3.5, "lifetime_ps": 140, "percent_of_heat": 3.0}, {"branch": 2, "at": "q = (0, 1/5, 1/7)", "equivalent_wavevectors": 4, "frequency_cm-1": 49, "speed_km_per_s": 4.1, "lifetime_ps": 56, "percent_of_heat": 2.9}, {"branch": 1, "at": "q = (1/5, 0, 1/7)", "equivalent_wavevectors": 4, "frequency_cm-1": 40, "speed_km_per_s": 3.1, "lifetime_ps": 90, "percent_of_heat": 2.8}], "heat_capacity_weighted_anharmonic_linewidth_percent_of_frequency": 0.94, "cubic_forces_at_classical_thermal_displacements_percent_of_harmonic": 14, "four_phonon_percent_of_heat_carrying_phonons_scattering": 3, "tunnelling_percent_of_conductivity": 3}, "structure": {"cell": {"a": 7.518, "b": 8.65, "c": 5.728}, "sites": [["Nd", "4g", 0.1414, 0.3275, 0], ["Mn", "4e", 0, 0, 0.2577], ["Mn", "4h", 0.0888, 0.6492, 0.5], ["O", "4f", 0, 0.5, 0.2781], ["O", "4g", 0.1566, 0.0515, 0], ["O", "4h", 0.1515, 0.0626, 0.5], ["O", "8i", 0.0977, 0.7943, 0.2494]], "relaxed_in": "r²SCAN+U (U = 1.7 eV on Mn)", "starting_structure": "a measured one from the Crystallography Open Database"}, "ground_state": {"method": "r²SCAN+U", "program": "our DFT code", "energy_above_hull_meV_per_atom": 0, "magnetic_order_without_4f_moments": "antiferromagnetic"}, "notes_on_the_results": {"notes": ["The forces are those of the antiferromagnetic state that was calculated, at 0 K. Its spins or orbitals then have less symmetry than the crystal, so the fit averages the force constants over their domains, and misses the harmonic forces by 0.4%. Heat that the spins carry is left out, and so is their scattering of phonons. That scattering would lower the lattice's part, above all where the spins are disordered. In our test at 300 K, MnF₂, MnO and MnTe, and NiO and Fe₂O₃ with a U, came out at 0.7 to 1.4 times their measured conductivities, but Cr₂O₃ at 3.4 times.", "The conductivity would be 3% higher without four-phonon scattering, and unchanged in the relaxation-time approximation.", "Our own correction for the longest sound waves, which phono3py's mesh samples poorly, gives 20% of the conductivity.", "The grains' walls are taken to scatter every phonon. The conductivity in grains includes 0.35 W/(m K) of tunnelling, which was calculated again with the walls' scattering added to the modes' widths. The values by axis within one grain include tunnelling.", "By the fitted force constants, the lowest optical mode at Γ is 105 cm⁻¹, moving the atoms mostly along a, with 49% of its kinetic energy on Nd, 26% on Mn (19% on Mn1) and 25% on O; and the lowest mode of the waves that double the cell, at q = (0, 1/2, 0), is 64 cm⁻¹, moving the atoms mostly along a, with 49% of its kinetic energy on Nd, 29% on Mn (14% on Mn2 and 14% on Mn1) and 23% on O. A mode can be low because its atoms are heavy, so these shares needn't show which atom is held most loosely.", "A separate calculation of its harmonic spectrum, by frozen waves, found no imaginary mode at its own wavevectors."]}, "run_times": {"this_property": ["Drawing of randomly displaced supercells: 6 s on 4 vCPUs (AMD EPYC).", "Our DFT code, r²SCAN+U single point, 26 runs (spin-polarised): from 91 s (256 atoms, 2 k-points) to 15 min (320 atoms, 6 k-points) on 16 vCPUs (AMD EPYC), summing to 2.4 h.", "Our DFT code, PBEsol+U single point, 2 runs (64 atoms, 12 k-points, spin-polarised): 5.1 to 5.7 min each on 4 vCPUs (AMD EPYC).", "Our DFT code, PBEsol+U single point (64 atoms, 60 k-points, spin-polarised): 3.9 min on 16 vCPUs (AMD EPYC).", "Our DFT code, PBEsol+U search for the lowest filling of the orbitals (64 atoms, 6 k-points, spin-polarised, light settings): 2.3 min on 4 vCPUs (AMD EPYC).", "Our DFT code, PBEsol+U relaxation (64 atoms, 12 k-points, spin-polarised, 6 steps): 3.7 min on 16 vCPUs (AMD EPYC).", "Our DFT code, PBEsol+U single point with band energies, 2 runs (64 atoms, 60 k-points, spin-polarised): 7.1 min (bands at 23 k-points) and 9.3 min (bands at 34 k-points) on 16 vCPUs (AMD EPYC).", "Our DFT code, PBEsol+U DFPT permittivity and Born charges with their ground state (64 atoms, 24 k-points, 96-point k-mesh for the field's response in a reduced basis, spin-polarised): 24 min on 32 vCPUs (AMD EPYC).", "phono3py and FourPhonon, phonon Boltzmann transport with three-phonon scattering and randomly sampled four-phonon processes, after a fit of force constants to given forces (32 atoms, 175 three-phonon q-points): 8.1 min on 16 vCPUs (AMD EPYC).", "Together these used 60 vCPU-hours."]}}